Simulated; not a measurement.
{"defect": "Ga in place of Si", "place": "2.0 Å into the amorphous SiO₂ from interface 2, the N face, (000-1), of Al₀.₂₅Ga₀.₇₅N under SiO₂", "stack": "SiO₂ on the polar faces of Al₀.₂₅Ga₀.₇₅N", "series": ["Ga on the Si site of amorphous SiO₂ in a stack of SiO₂ on the polar faces of Al₀.₂₅Ga₀.₇₅N, by its depth at interface 2, the N face, (000-1), of Al₀.₂₅Ga₀.₇₅N under SiO₂"], "model": "The clean cell has 266 atoms and is 11.5 × 11.5 Å in the plane. It repeats 12 Å of Al₀.₂₅Ga₀.₇₅N and 13 Å of amorphous SiO₂, with no vacuum. In the plane the Al₀.₂₅Ga₀.₇₅N has r²SCAN's lattice constant of GaN (a = 3.184 Å). About a quarter of each plane's cations are Al, at random, but its band edges are an ordered alloy's. The film is one small, fully bonded network of about 2.3 g/cm³, which stands in for the glass. Interface 1 has nine Ga–O and three Al–O bonds to the film. Interface 2 has seven N–Si and four N–Ga bonds to the film, with four Ga atoms in the film beside it. Both faces' bonding was chosen by counting electrons, to fill every bond and to offset the crystal's polarisation. The cell has one threefold Al atom and three threefold O atoms. The cell began with the bonds of a model of SiO₂ on the polar faces of GaN. That is one of 48 networks that were annealed by switching bonds under a model of springs, with six H atoms on chosen sorts of site. The learned potential PET-MAD relaxed the lowest, and r²SCAN chose among eight for a low energy, a clean gap, a small field in the channel and a usual density. The cell was aged until 47 anneals and pushes with PET-MAD proposed nothing that r²SCAN put 0.01 eV lower. r²SCAN then relaxed its atoms and its period. A real interface has many local structures, and this is only one.", "method": "Plane-wave PAW DFT in our DFT code, with waves that fade out about a cutoff of 510 eV and end at 561, the one k-point (¼, ¼, ¼) and 0.01 eV of Gaussian smearing. The meta-GGA r²SCAN and the screened hybrid HSE06 each relaxed all the atoms, at a fixed lattice. The learned potential PET-MAD, which knows no charge, relaxed 50 starts near this site and proposed 19 forms. Rough neutral single points, and then the relaxed states' orbitals, suggested which charges could be stable with the Fermi level between about -0.9 and 5.3 eV on HSE06's scale below. No charge past ±4 was tried, nor past ±2 in a cell that differs from the clean one only by an O atom or an added H. r²SCAN relaxed the likeliest forms, and some that were built by rule, with the charge +2, +1, 0 or −1. In each charge that it held, it also relaxed any new form among the lowest two that another learned potential found from those forms and 32 or more distortions. That search had two rounds, whose starts and forms are counted together, repeats included. The second had more and other distortions, and handed up to twice as many forms to r²SCAN. HSE06 relaxed the lowest of them and further starts, with the charge +1, 0 or −1. Each charge's lowest state was then solved again, in every functional, with a free spin and a search for lower electronic states. A charge counts only if it stays at the defect. Its periodic images are removed by this study's own solution of Komsa and Pasquarello's model, with a Gaussian charge and a fitted dipole between layers of calculated permittivity, lined up at the far atoms. As a check, HSE06 relaxed each state again in a cell of twice the area, without that search. A layer's band edges are calculated apart, in the same functional on a k-mesh, and lined up by the potential at its inner atoms. They are the bulk material's, and lack a thin layer's confinement, though a monolayer's are those of the lone sheet. A crystal's have r²SCAN's shift from spin–orbit coupling, which nothing else has, and a glass's lie in the tails of its bands. No energy has vibrations or temperature.", "known_errors": "Against 10 measured levels of dangling bonds at Si and SiC under SiO₂, HSE06 was 0.58 eV off on average (28% of the gap). That failed our check, as it did no better between like cases than predicting no change. On Si its +1/0 levels were on average 0.31 eV too low (28%), and its 0/−1 levels 0.13 eV too high (12%). On SiC those of a C adatom over a second-layer C, which may not be the measured centre, were 2.01 eV too high (62%). On the hollow site, which was tried afterwards, its +1/0 level was 0.43 eV too low (13%), and its 0/−1 level 0.92 eV too high (28%). Against 46 measured levels of main-group defects in bulk crystals, placed in the middle of such stacks' channels, HSE06 gave a value for 43, and was 0.13 eV off on average (7% of the gap). That missed our marks, but beat predicting no change between like cases. Against 24 measured levels of transition metals placed likewise, HSE06 was 0.18 eV off on average (13% of the gap). That passed our check. Against 9 measured levels in insulators, which are less surely assigned, HSE06 gave a value for 7, and was 0.54 eV off on average (8% of the insulator's calculated gap), mostly too low. That missed our marks, but beat predicting no change between like cases. Against 36 measured valence offsets at insulators, HSE06 was 0.73 eV off on average (36% of their size), mostly too low. That missed our marks, but beat predicting no change between like cases. HSE06's isotropic hyperfine couplings were a median of 22% from 9 measured ones. That missed our marks, but beat predicting no change between like cases. This stack's HSE06 barrier for holes from Al₀.₂₅Ga₀.₇₅N into amorphous SiO₂, at its (0001) face, is 2.27 eV (70%) under one laboratory's measurement. A 4×4 k-mesh moved r²SCAN's formation energies of seven defects by up to 0.03 eV (about 1%) in a stack on Si that is 12 Å wide, and a Si vacancy's by 0.18 eV (about 5%) in one of 11 Å. The search for forms had one round unless the method says two, and it can miss a lower one, above all in a glass. After one round, a harder search put some charge over 0.1 eV lower in r²SCAN in 18 of 70 random defects, by 0.55 eV on average (19% of those formation energies) and up to 1.3. After two, a third round did so in 8 of 50 others, by 0.47 eV on average (23% of those formation energies) and up to 1.0. A state with fewer than two unpaired electrons had our DFT code's light search for lower electronic states, and its standard one lowered none of 180 such states. In 139 defects, VASP's r²SCAN levels on the same structures differed by 0.02 eV on average (0.8% of the first layer's HSE06 gap).", "notes": ["A cell of twice the area moves HSE06's energy of charge +1 by -0.19 eV, so the values aren't converged to better than that.", "The defect may have further levels in its own layer's wider gap, since a charge whose orbital lies in the bands of Al₀.₂₅Ga₀.₇₅N can't be kept on it here.", "HSE06's charge +1 has opposed spins, and is a broken-symmetry state.", "At a level outside the gap of Al₀.₂₅Ga₀.₇₅N, one of the two charges would in time give its carrier to those bands. It stays at the defect here, since this thin cell's gap is wider or its own atoms hold it."], "conventions": "Edges, levels and orbitals count from each functional's own valence edge of Al₀.₂₅Ga₀.₇₅N, where that layer comes nearest to the defect. A formation energy has the Fermi level there, and exchanges atoms with α-Ga and Si. A solid element has its r²SCAN structure, a dense k-mesh, and no spin unless it's Cr, Mn, Fe, Co or Ni. A hybrid's energy for a metal is a doubtful zero, as the program often warned there of an unstable state, and its search lowered Co and Ni by 0.1 to 0.3 eV an atom. Atoms keep their numbers in the clean stack. The near atoms' places count from the defect's centre, with z across the layers. Each is at its periodic image nearest that, so a bond may cross the cell's edge. An IAO charge is an atom's charge in our DFT code's intrinsic atomic orbitals. A distortion includes any shift of whole layers against each other, which so small a cell can exaggerate.", "the_site_in_the_clean_stack_in_HSE06": {"atoms": [{"atom": "Si179", "bonds_angstrom": ["O 1.592", "O 1.638", "O 1.641", "N 1.893"], "bond_angles_degrees": [96.0, 98.4, 107.5, 108.7, 111.8, 130.7], "iao_charge": 1.71}]}, "band_edges_eV": {"HSE06": {"Al₀.₂₅Ga₀.₇₅N": {"valence": 0.0, "conduction": 3.72}, "amorphous SiO₂": {"valence": -0.85, "conduction": 6.62}}, "HISS": {"Al₀.₂₅Ga₀.₇₅N": {"valence": 0.0, "conduction": 4.6}, "amorphous SiO₂": {"valence": -1.07, "conduction": 7.47}}, "TASK": {"Al₀.₂₅Ga₀.₇₅N": {"valence": 0.0, "conduction": 3.68}, "amorphous SiO₂": {"valence": -0.69, "conduction": 7.81}}, "r²SCAN": {"Al₀.₂₅Ga₀.₇₅N": {"valence": 0.0, "conduction": 2.9}, "amorphous SiO₂": {"valence": -0.57, "conduction": 5.79}}, "G₀W₀ from HSE06, in the bulk crystal, on HSE06's scale, with no like correction to the defect's levels": {"known_error": "G₀W₀'s edges aren't shown to be better than the hybrids'. It has no vertex terms or vibrations, its gap of Si is 1.41 eV, or 26% over the 1.12 measured at room temperature, and a start from r²SCAN made seven crystals' gaps 6 to 15% narrower.", "Al₀.₂₅Ga₀.₇₅N": {"valence": -0.83, "conduction": 3.65}}}, "lowest held charges as the Fermi level rises through the gap of Al₀.₂₅Ga₀.₇₅N": {"HSE06": ["0", "−1"], "HISS": ["+1", "0", "−1"], "TASK": ["0", "−1"], "r²SCAN": ["0", "−1"]}, "charge_transition_levels": [{"charges": "+1/0", "eV": {"HSE06": -0.02, "HISS": 0.29, "r²SCAN": -0.24}, "against Al₀.₂₅Ga₀.₇₅N": {"under the valence edge": ["HSE06", "r²SCAN"], "in the gap": ["HISS"]}, "in_HSE06": {"both_charges_can_be_the_lowest": true, "mass_weighted_distortion_angstrom_root_u": 19.9, "note": "The two charges differ in their bonds, so the distortion and any relaxation energy include that rebonding, which may have a barrier.", "from the edges of Al₀.₂₅Ga₀.₇₅N, eV": {"over_valence": -0.02, "under_conduction": 3.74}, "from the edges of amorphous SiO₂, eV": {"over_valence": 0.83, "under_conduction": 6.64}, "eV in a cell of twice the area": 0.16}}, {"charges": "0/−1", "eV": {"HSE06": 1.21, "HISS": 1.73, "TASK": 0.79, "r²SCAN": 0.68}, "against Al₀.₂₅Ga₀.₇₅N": {"in the gap": ["HSE06", "HISS", "TASK", "r²SCAN"]}, "in_HSE06": {"both_charges_can_be_the_lowest": true, "mass_weighted_distortion_angstrom_root_u": 8.8, "note": "The two charges differ in their bonds, so the distortion and any relaxation energy include that rebonding, which may have a barrier.", "from the edges of Al₀.₂₅Ga₀.₇₅N, eV": {"over_valence": 1.21, "under_conduction": 2.51}, "from the edges of amorphous SiO₂, eV": {"over_valence": 2.07, "under_conduction": 5.41}, "at the fixed atoms of charge 0": {"vertical_level_eV": 2.44, "relaxation_energy_eV": 1.23}, "at the fixed atoms of charge −1": {"vertical_level_eV": 0.23, "relaxation_energy_eV": 0.99}, "eV in a cell of twice the area": 1.25}}], "U = E(q+1) + E(q−1) − 2E(q), in eV, by q": {"0": {"HSE06": 1.23, "HISS": 1.45, "r²SCAN": 0.91}}, "charge_states": [{"charge": "+1", "formation_energy_eV": {"HSE06": 4.24, "HISS": 3.9, "r²SCAN": 4.37}, "in_HSE06": {"net_spin_moment_mu_B": 0, "atoms": [{"atom": "Ga267", "bonds_angstrom": {"O210": 1.802, "O249": 1.812, "O216": 1.846, "O164": 1.894}, "bond_angles_degrees": [90.2, 96.5, 99.1, 103.2, 137.3, 138.4], "iao_charge": 1.22}, {"atom": "O164", "bonds_angstrom": {"Ga161": 1.888, "Ga267": 1.894}, "bond_angles_degrees": [147.6], "iao_charge": -0.44, "iao_charge_in_the_clean_stack": -0.88}, {"atom": "N6", "bonds_angstrom": {"Al22": 1.872, "Ga24": 1.929, "Ga21": 1.933}, "bond_angles_degrees": [115.2, 116.8, 117.6], "iao_charge": -0.63, "iao_charge_in_the_clean_stack": -0.93}, {"atom": "Ga137", "bonds_angstrom": {"N124": 1.874, "N132": 1.905, "N121": 1.931}, "bond_angles_degrees": [109.4, 112.9, 121.1], "iao_charge": 0.99, "iao_charge_in_the_clean_stack": 0.98}, {"atom": "O151", "bonds_angstrom": {"Si191": 1.614, "Ga140": 1.87}, "bond_angles_degrees": [132.2], "iao_charge": -0.85, "iao_charge_in_the_clean_stack": -0.82}, {"atom": "Si183", "bonds_angstrom": {"O249": 1.574, "O236": 1.577, "O212": 1.633, "O158": 1.721}, "bond_angles_degrees": [103.8, 106.4, 108.1, 109.4, 110.1, 118.7], "iao_charge": 1.81, "iao_charge_in_the_clean_stack": 1.84}, {"atom": "O210", "bonds_angstrom": {"Si199": 1.609, "Ga267": 1.802}, "bond_angles_degrees": [149.4], "iao_charge": -0.85, "iao_charge_in_the_clean_stack": -0.92}], "new_bonds_angstrom": {"O158–Si183": 1.72, "O164–Ga267": 1.89, "O210–Ga267": 1.8, "O216–Ga267": 1.85, "O249–Ga267": 1.81}, "broken_bonds_angstrom": {"Ga137–O151": 2.58, "Si183–O210": 3.32}, "largest_move_of_a_host_atom_angstrom": {"within 5 Å": 1.43, "beyond": 0.75}, "hirshfeld_spins": {"O164": -0.76, "N6": 0.74, "O210": -0.14}, "localised_orbitals": [{"eV": 0.86, "spin": "up", "filling": 0.0, "share_on_the_near_atoms": 0.9, "largest_shares": {"O164": 0.72, "O210": 0.14}}], "included_correction_for_periodic_images_eV": 0.13, "near_atoms_angstrom": {"Ga267": [-0.63, 0.38, -0.79], "O249": [1.09, 0.51, -1.36], "O216": [-0.72, 1.64, 0.57], "O164": [-1.72, -0.91, 0.05], "O246": [1.6, -1.55, 0.63], "O210": [-1.43, 0.05, -2.37], "N6": [0.17, 0.03, 2.97], "Si183": [1.25, 1.96, -1.95], "O160": [3.04, 0.52, 0.32], "Si206": [3.05, -0.91, 0.94], "O212": [-0.26, 2.56, -2.14], "Ga161": [-1.9, -2.68, 0.69], "Si209": [1.14, -3.08, 0.93], "Si205": [-0.74, 3.18, 1.01], "O162": [-0.3, -3.44, 0.38], "H174": [-2.92, 0.9, 1.77], "O158": [2.08, 2.95, -0.81], "Al22": [-1.15, 1.31, 3.32], "Ga21": [-0.27, -1.82, 3.34], "Ga24": [1.99, 0.53, 3.35], "Si199": [-1.9, -1.01, -3.49], "O236": [2.08, 2.15, -3.28], "Si191": [1.89, 5.88, -8.28], "O151": [1.72, 5.59, -9.86], "Ga137": [0.29, 4.33, -11.59], "N132": [1.52, 2.92, -11.95], "N121": [-1.5, 3.74, -12.0], "Ga140": [2.82, -4.99, -11.37], "N124": [1.08, -5.39, -12.17]}}, "change of HSE06's formation energy in a cell of twice the area, eV": -0.19, "higher_forms_without_the_electronic_search": {"r²SCAN": [{"eV_higher": 0.47, "net_spin_moment_mu_B": 0, "new_bonds_angstrom": {"O158–Si183": 1.73, "O164–Ga267": 1.8, "O210–Ga267": 1.84, "O216–Ga267": 1.89, "O249–Ga267": 1.84}, "broken_bonds_angstrom": {"Si183–O210": 3.16}}, {"eV_higher": 0.53, "net_spin_moment_mu_B": 0, "new_bonds_angstrom": {"N6–Ga267": 2.0, "O158–Si183": 1.74, "O164–Ga267": 1.77, "O210–O249": 1.49, "O216–Ga267": 1.84, "O246–Ga267": 2.16}, "broken_bonds_angstrom": {"Ga137–O151": 2.7, "Si183–O210": 2.3}}]}}, {"charge": "0", "formation_energy_eV": {"HSE06": 4.22, "HISS": 4.18, "r²SCAN": 4.14}, "in_HSE06": {"net_spin_moment_mu_B": 1, "atoms": [{"atom": "Ga267", "bonds_angstrom": {"O249": 1.757, "O164": 1.764, "O216": 1.836, "O246": 2.162}, "bond_angles_degrees": [89.4, 106.1, 106.7, 108.5, 116.3, 129.7], "iao_charge": 1.18}, {"atom": "N6", "bonds_angstrom": {"Al22": 1.866, "Ga24": 1.924, "Ga21": 1.927}, "bond_angles_degrees": [115.6, 118.4, 118.4], "iao_charge": -0.64, "iao_charge_in_the_clean_stack": -0.93}], "new_bonds_angstrom": {"O164–Ga267": 1.76, "O216–Ga267": 1.84, "O246–Ga267": 2.16, "O249–Ga267": 1.76}, "largest_move_of_a_host_atom_angstrom": {"within 5 Å": 0.84, "beyond": 0.42}, "hirshfeld_spins": {"N6": 0.71}, "hyperfine_couplings_MHz": [{"atom": "N6", "isotope": "N-14", "isotropic": 31.1, "principal_values": [-7.6, -7.1, 108.0]}, {"atom": "O216", "isotope": "O-17", "isotropic": -23.1, "principal_values": [-37.6, -16.0, -15.6]}, {"atom": "Al22", "isotope": "Al-27", "isotropic": -31.3, "principal_values": [-32.5, -31.8, -29.6]}, {"atom": "Ga267", "isotope": "Ga-69", "isotropic": -13.9, "principal_values": [-14.6, -13.9, -13.4]}], "localised_orbitals": [{"eV": 2.23, "spin": "down", "filling": 0.0, "share_on_the_near_atoms": 0.76, "largest_shares": {"N6": 0.65}}], "included_correction_for_periodic_images_eV": 0.0, "near_atoms_angstrom": {"Ga267": [0.0, 0.0, 0.0], "O249": [0.97, 0.28, -1.44], "O164": [-1.54, -0.84, 0.18], "O216": [-0.18, 1.59, 0.89], "O246": [1.53, -1.34, 0.74], "Si183": [0.28, 0.98, -2.68], "N6": [0.28, 0.05, 3.05], "O160": [3.04, 0.57, 0.29], "O212": [-0.88, 2.02, -2.23], "Ga161": [-1.79, -2.53, 0.72], "Si209": [1.2, -2.97, 0.97], "Si206": [3.13, -0.83, 0.95], "Si205": [-0.52, 3.16, 1.08], "H174": [-2.79, 0.9, 1.78], "O162": [-0.21, -3.42, 0.46], "O210": [-0.47, -0.18, -3.5], "Al22": [-1.02, 1.36, 3.32], "Ga21": [-0.19, -1.79, 3.38], "Ga24": [2.1, 0.6, 3.35]}}, "change of HSE06's formation energy in a cell of twice the area, eV": 0.0, "higher_forms_without_the_electronic_search": {"r²SCAN": [{"eV_higher": 0.22, "net_spin_moment_mu_B": 1, "new_bonds_angstrom": {"N6–Ga267": 2.05, "O164–Ga267": 1.87, "O216–Ga267": 1.83, "O246–Ga267": 2.21, "O249–Ga267": 1.86}}]}}, {"charge": "−1", "formation_energy_eV": {"HSE06": 5.43, "HISS": 5.91, "r²SCAN": 4.81}, "in_HSE06": {"net_spin_moment_mu_B": 0, "atoms": [{"atom": "Ga267", "bonds_angstrom": {"O164": 1.793, "O249": 1.814, "O216": 1.868, "N6": 2.114}, "bond_angles_degrees": [85.2, 97.3, 101.3, 109.6, 114.5, 134.3], "iao_charge": 1.1}], "new_bonds_angstrom": {"N6–Ga267": 2.11, "O164–Ga267": 1.79, "O216–Ga267": 1.87, "O249–Ga267": 1.81}, "largest_move_of_a_host_atom_angstrom": {"within 5 Å": 0.26, "beyond": 0.13}, "included_correction_for_periodic_images_eV": 0.14, "near_atoms_angstrom": {"Ga267": [-0.14, 0.12, 0.52], "O249": [0.82, 0.62, -0.93], "O164": [-1.59, -0.88, 0.15], "O216": [-0.93, 1.78, 0.87], "O246": [1.67, -1.46, 0.63], "Si183": [0.3, 1.07, -2.35], "N6": [0.24, 0.06, 2.6], "O210": [-0.39, -0.2, -3.1], "Ga161": [-1.79, -2.55, 0.71], "O212": [-0.85, 2.2, -2.21], "O160": [3.18, 0.55, 0.27], "Si209": [1.23, -3.02, 0.93], "Si206": [3.16, -0.86, 0.92], "O162": [-0.21, -3.44, 0.45], "H174": [-2.86, 0.93, 1.78], "Al22": [-1.02, 1.36, 3.14], "Si205": [-0.68, 3.33, 1.11]}}, "change of HSE06's formation energy in a cell of twice the area, eV": 0.03}], "to_add_to_HSE06's_formation_energies_eV": {"with Si from amorphous SiO₂ that is in equilibrium with the element O": -8.58}, "charges_tried_and_not_held": {"TASK": {"+1": "a hole lay in the stack's own filled states, wholly or in part"}, "r²SCAN": {"+2": "a hole lay in the stack's own filled states, wholly or in part"}}, "agreement_of_the_functionals": {"formation_energies_of_one_sign": "3 of 3"}, "run_times": ["r²SCAN relaxation in our DFT code (266 atoms): 43 s on 16 vCPUs (AMD EPYC).", "search of the defect's forms with the learned potential PET-MAD, 2 runs (266 atoms): 314 to 330 s each on 16 vCPUs (Intel Xeon).", "r²SCAN single point with a search for lower states in our DFT code (266 atoms): 146 s on 16 vCPUs (AMD EPYC).", "r²SCAN rough single points on the proposed forms in our DFT code, 4 runs (266 atoms): 40 to 187 s each on 16 vCPUs (AMD EPYC 9755, Intel Xeon 6975P-C).", "r²SCAN relaxation in our DFT code, 26 runs (266 atoms): 12 to 53 s each on one H100.", "relaxations with a learned potential, and not DFT, 6 runs (266 atoms): 8 to 14 s each on one shared H100.", "r²SCAN single point with a search for lower states in our DFT code, 5 runs (266 atoms): 13 to 33 s each on one H100.", "HSE06 relaxation in our DFT code, 7 runs (266 to 532 atoms): 19 to 136 s each on one H100.", "HSE06 single point with a search for lower states in our DFT code (266 atoms): 35 s on one H200.", "HSE06 single point with a search for lower states in our DFT code, 6 runs (266 atoms): 37 to 80 s each on one H100.", "HISS single point with a search for lower states in our DFT code, 4 runs (266 atoms): 60 to 96 s each on one H100.", "TASK single point with a search for lower states in our DFT code, 3 runs (266 atoms): 13 to 32 s each on one H100.", "TASK single point with a search for lower states in our DFT code (266 atoms): 122 s on 16 vCPUs (AMD EPYC).", "HSE06 relaxation in our DFT code (532 atoms): 41 s on one H200."]}